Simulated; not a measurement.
{"formula": "Bi2MgO6", "space_group": "P4_2/mnm", "property": "point defect", "of": {"defect": "Al on Mg's site"}, "method": {"name": "r²SCAN supercell at one k-point, searched from several starting structures in PBEsol, corrected for its size, and set against HSE06's band edges", "program": "VASP 6.6.1, with our DFT code for the band edges and the permittivity, and pydefect 0.10.1 for the correction", "known_error": "Twenty donors' levels were 0.15 eV from measured ones on average, but the seven deeper than 0.1 eV were 0.4 off and the worst 1.4; formation energies were 0.5 eV off for Schottky and Frenkel pairs, nearly all in halides, and a like calculation of neutral oxygen vacancies was 0.8 eV off."}, "notes": ["The values leave out spin–orbit coupling.", "The remaining notes are on the crystal's structure and ground state.", "The ground state's two gaps alone don't show whether spin–orbit coupling has inverted the bands."], "caution": "Some of these results are doubtful; see the notes after them.", "structure": {"cell": {"a": 4.843, "c": 9.762}, "sites": [["Bi", "4e", 0, 0, 0.333], ["Mg", "2a", 0, 0, 0], ["O", "4f", 0.3035, 0.3035, 0], ["O", "8j", 0.3075, 0.3075, 0.3344]], "relaxed_in": "r²SCAN", "starting_structure": "a calculated one from the Materials Project"}, "values": {"host_band_gap_eV": 1.04, "stable_charges": [1, 0], "further_charges_may_be_stable": true, "transition_levels": [{"charges": "+1/0", "above_valence_band_eV": null, "below_conduction_band_eV": null}], "formation_energy_with_fermi_level_at_valence_band_top_eV": {"+1": -1.09, "0": null}, "formation_energy_with_fermi_level_in_mid_gap_eV": -0.57, "growth_for_these_energies": {"chemical_potentials_from_elements_at_0_K_eV": {"Al": -8.4, "Mg": -5.98}, "in_equilibrium_with": ["the phases into which the crystal would decompose, in its place", "solid BiO₂ from the Materials Project", "solid Bi₂Mg₄O₉ from Alexandria", "solid MgAl₂O₄ from the Materials Project"]}}, "ground_state": {"method": "r²SCAN", "program": "our DFT code", "energy_above_hull_meV_per_atom": 14, "magnetic_order": "none"}, "notes_on_the_results": {"notes": ["Charges from +1 to −1 were calculated, in a supercell of 72 atoms whose images lie 9.7 Å apart. There, at one mean-value k-point, away from Γ, VASP relaxed seven defect structures with PBEsol, and then, with r²SCAN, the best at each charge that the defect held. A relaxation stops, often at its first step in the second functional, once it is predicted to gain under 4 meV more in the first or 8 meV in the second, and that gain is counted. One that runs out of steps may have up to 50 meV left. The size correction (after Kumagai and Oba) uses a static permittivity of 12.0 to 16.0 by axis, from our DFT code's perturbation theory with r²SCAN. That functional gives this crystal a direct gap of only 0.10 eV, so the permittivity is a rough one, from a coarse k-mesh that avoids the points of high symmetry.", "Aligned by the mean electrostatic potential, HSE06's valence-band top lies 0.90 eV below r²SCAN's, and its conduction-band bottom 0.11 eV above r²SCAN's, whose gap is 0.03 eV with the supercell's settings. Since its bands meet or nearly do, r²SCAN's edges needn't be the same states as HSE06's, so whatever rests on them is rough. Unless it is said below, a deep level stays put while those edges move, so its depth changes by that edge's shift.", "The level (+1/0) isn't settled: at a charge of 0, not every starting structure settled in the search for a distortion that traps its electron. It isn't known whether the defect can turn negative.", "At a charge of +1, it has 6 O at 1.96 Å, where Mg had 6 O at 2.08 Å.", "By these energies the crystal can't form from O₂ at 1000 K and 1 bar (−1.10 eV for O), so, of the growths that its competing phases allow, the one that needs the least of that gas is taken, whether or not it is the best. These energies put the crystal 11 meV per atom above its competing phases of other formulas, which is within the functional's error, so it is taken as level with them, which narrows the chemical potentials' range or fixes them.", "At a charge of −1 the extra electrons spread widely from each of the search's usual starting structures that settled in PBEsol, whose conduction band lies too low. So three distorted starting structures were relaxed again at a k-point where that band lies 0.83 eV higher. None gave a settled structure with those electrons localised in the gap. A DX centre isn't ruled out.", "These further numbers aren't settled. With a calculated band mass of 0.18 free-electron masses, a hydrogen-like model would bind the electron at a charge of 0 by roughly 0.012 eV.", "These numbers aren't settled, and are only for information. With the Fermi level at the valence-band top, the formation energy came out at −0.06 eV or less at a charge of 0. A bound isn't a run's energy, but that of the next charge with a weakly bound carrier added.", "When neutral it costs about nothing, so it mixes freely with the host.", "With so narrow a gap in r²SCAN the bands are far from parabolic, so the band mass is rough, and so is a shallow level's depth. Only the nearest neighbours are listed, so longer bonds may be left out.", "The remaining notes are on the crystal's structure and ground state.", "In r²SCAN, a gap as narrow as this crystal's is often half the real one, or less."]}, "run_times": {"this_property": ["Our DFT code, HSE06 single point (18 atoms, 64 k-points): 32 s on 16 vCPUs (AMD EPYC).", "Our DFT code, r²SCAN single point with band energies (18 atoms, 72 k-points, bands at 4 k-points): 19 s on 4 vCPUs (Intel Xeon).", "Our DFT code, r²SCAN DFPT permittivity and Born charges with their ground state (18 atoms, 75 k-points): 2.5 min on 16 vCPUs (AMD EPYC).", "Our DFT code, r²SCAN DFPT Γ-point phonons with their ground state (18 atoms, 75 k-points): 15 min on 16 vCPUs (AMD EPYC).", "pydefect, finite-size charge corrections, 6 runs: 2 to 3 s each on 4 vCPUs (AMD EPYC), summing to 15 s.", "Its runs, timed or not, include those on the perfect crystal, and any on an element, but not those behind its hull of competing phases."]}}